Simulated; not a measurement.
{"formula": "HfTi2Ni4Sb4", "space_group": "I-42m", "property": "spin–orbit splittings at the band edges", "method": {"name": "r²SCAN with spin–orbit coupling", "program": "dft", "known_error": "In our tests on 11 semiconductors with no atom heavier than tellurium, r²SCAN's split-off energies were typically 5% under the measured ones (in Carrier and Wei, arXiv:cond-mat/0403409), while its gaps are usually too narrow, and its spin splittings have had only one test against measurement (Sakano et al., arXiv:1205.3005)."}, "notes": ["The bands, and so the gap, were made self-consistent with spin–orbit coupling, with no atom moved.", "Coordinates of k are in the reciprocal axes of the conventional cell."], "caution": "The crystal's structure or ground state is in some doubt; see the notes after the results.", "structure": {"cell": {"a": 5.94, "c": 11.722}, "sites": [["Hf", "2a", 0, 0, 0], ["Ti", "4d", 0, 0.5, 0.25], ["Ni", "8i", 0.2403, 0.2403, 0.1323], ["Sb", "4c", 0, 0.5, 0], ["Sb", "4e", 0, 0, 0.263]], "relaxed_in": "r²SCAN", "starting_structure": "a calculated one from the Open Quantum Materials Database"}, "values": {"r²SCAN_gap_without_the_coupling_eV": 0.8, "r²SCAN_gap_with_the_coupling_eV": 0.77, "valence_top_at": "near k = (0.01, 0.01, 0)", "conduction_bottom_at": "zone-boundary point k = (0, 0, 1)", "valence_spin_splitting_meV": 3, "valence_spin_splitting_coefficient_α_eV_Å": 0.07, "conduction_spin_splitting_meV": 0, "conduction_spin_splitting_coefficient_α_eV_Å": "under 0.05"}, "ground_state": {"method": "r²SCAN", "program": "dft", "energy_above_hull_meV_per_atom": 6, "magnetic_order": "none"}, "notes_on_the_results": {"notes": ["Without the coupling, the valence edge at Γ has three levels within 40 meV. With it, the second pair of levels there lies 3.2 meV lower than the first, and the third 58 meV lower. The closest fit to one threefold level has a split-off energy of 37 meV. That doesn't count as a value, since the fit misses one of the levels by 7.8 meV.", "Without the coupling, the conduction edge isn't a threefold level that lies clear of the other bands, so it gets no split-off energy.", "Spins at the valence edge: the band's two branches lie 2.7 meV apart. The edge lies 0.016 Å⁻¹ from Γ, where time reversal makes them meet, and under 1 meV higher than the band there. Near Γ they part by 2αk, with a linear coefficient α of 0.07 eV Å across [0 0 1] and next to nothing along it. The two branches carry next to no spin.", "Spins at the conduction edge: the band's two branches lie within 1 meV of each other. Near the zone-boundary point k = (0, 0, 1) they have no splitting that is linear in k, or one with a coefficient under 0.05 eV Å. The fit gives about 0.013, which is too small to be resolved here.", "The remaining notes are on the crystal's structure and ground state.", "Without spin–orbit coupling, a narrow gap in r²SCAN of a compound of Sb, Te, Hg or Tl can be too wide as well as too narrow."]}, "run_times": {"this_property": ["r²SCAN+SOC single point with band energies (11 atoms, 75 k-points, with a search for the band edges over many further k-points): 47 s on 16 vCPUs (AMD EPYC)."]}}